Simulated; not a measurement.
{"formula": "BaMgF4", "space_group": "Cmc2_1", "property": "surface energy and band edges", "of": {"face": "(0 1 0)", "termination": "F, with F at 0.42 Å and Ba at 0.70 Å beneath it as cut"}, "method": {"name": "r²SCAN on a slab, with HSE06 for the band edges that are marked so", "program": "dft", "known_error": "In our tests on ten faces, ionisation energies were on average 0.4 eV off in HSE06 and 0.8 in r²SCAN, and up to 1.1 and 1.7 too low (MgO), and seven faces' affinities 0.3 and 0.4 eV off on average, and up to 0.9 and 1.2; the surface energy is untested."}, "notes": ["The band edges are the crystal's own, and leave out the face's states in the gap.", "The cut breaks 16.7 Ba–F (2.64 to 2.99 Å) bonds per nm², for the two new faces together.", "The slab is bare and stoichiometric. A learned potential (PET-OMat) chose its cut and starting positions, from which r²SCAN relaxed it, with its middle held. A reconstruction may have been missed.", "The remaining notes are on the crystal's structure and ground state.", "The gap of a halide in r²SCAN is typically 25 to 35% too narrow, by our tests."], "caution": "Some of these results are doubtful; see the notes after them.", "values": {"surface_energy_J_per_m2": 0.38, "ionisation_energy_eV": 8.81, "electron_affinity_eV": 0.81, "ionisation_energy_hse06_eV": 9.89, "electron_affinity_hse06_eV": 0.58, "gap_at_face_eV": 7.68, "filled_surface_states_above_valence_top_eV": 0.32, "tensile_surface_stress_averaged_over_directions_N_per_m": 0.5, "outer_atoms_move_out_from_slab_middle_A": {"F": -0.08}}, "structure": {"cell": {"a": 4.124, "b": 14.477, "c": 5.819}, "sites": [["Ba", "4a", 0, 0.148, 0], ["Mg", "4a", 0, 0.4141, 0.0366], ["F", "4a", 0, 0.079, 0.5453], ["F", "4a", 0, 0.3039, 0.2337], ["F", "4a", 0, 0.333, 0.772], ["F", "4a", 0, 0.4753, 0.3462]], "relaxed_in": "r²SCAN", "starting_structure": "a measured one from the Crystallography Open Database", "slab": {"atoms": 36, "thickness_A": 21.7, "surface_cell": {"a": 4.12, "b": 5.82, "gamma": 90.0}}}, "ground_state": {"method": "r²SCAN", "program": "dft", "energy_above_hull_meV_per_atom": 4, "magnetic_order": "none"}, "notes_on_the_results": {"notes": ["The gap is wider than any in our tests, so the band edges may be off by more than in those."]}, "run_times": {"this_property": ["The learned potential PET-OMat, first guess at the structure, which DFT may not use (12 atoms): 11 s on 4 vCPUs (AMD EPYC).", "The learned potential PET-OMat, screening and relaxations of candidate slabs, 3 runs (at most 128 atoms): from 44 s (1 face) to 6.7 min (13 faces) on 16 vCPUs (AMD EPYC), summing to 8.6 min.", "r²SCAN relaxation in a fixed cell (24 atoms, 12 k-points, cell with vacuum, 7 steps): 25 s on 4 vCPUs (Intel Xeon 6975P-C).", "r²SCAN relaxation in a fixed cell, 7 runs (cell with vacuum): from 24 s (36 atoms, 12 k-points, 5 steps) to 1.7 min (108 atoms, 6 k-points, 6 steps) on 16 vCPUs, summing to 5.5 min.", "r²SCAN single point, 9 runs: from 8 s (12 atoms, 80 k-points) to 69 s (72 atoms, 3 k-points, cell with vacuum) on 4 vCPUs, summing to 5.0 min.", "r²SCAN single point, 6 runs (cell with vacuum): from 19 s (36 atoms, 12 k-points) to 79 s (108 atoms, 8 k-points) on 16 vCPUs (AMD EPYC), summing to 4.0 min.", "r²SCAN single point with band energies, 4 runs (cell with vacuum): from 61 s (36 atoms, 20 k-points, bands at 33 k-points) to 4.1 min (108 atoms, 8 k-points, bands at 18 k-points) on 16 vCPUs, summing to 7.6 min.", "r²SCAN single point with band energies, 2 runs (12 atoms, bands at 1 k-point): 11 s (36 k-points) and 12 s (48 k-points) on 4 vCPUs (AMD EPYC).", "HSE06 single point with band energies (12 atoms, 36 k-points, bands at 3 k-points): 11 s on 16 vCPUs (AMD EPYC).", "HSE06 single point, 4 runs (cell with vacuum): from 1.7 min (24 atoms, 9 k-points) to 27 min (72 atoms, 3 k-points) on 16 vCPUs (AMD EPYC), summing to 42 min.", "Together these used 19 vCPU-hours.", "These runs were for 4 cuts of its faces together."]}}